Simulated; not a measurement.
{"formula": "Fe2RhAu", "space_group": "I4/mmm", "property": "magnetic ground state among collinear orders", "method": {"name": "r²SCAN", "program": "dft", "known_error": "On metals of V to Ni other than oxides and halides in our tests, it told rightly whether a magnet has a net moment or is an antiferromagnet in 82 of 96, made strong magnets' net moments 14% too large on average, and gave moments to 13 of 22 that have no magnetic order. Its competing phases and elements may have used any of our builds. Put on one zero, their energies agreed within 0.13 meV per atom in nine of ten, but about one magnetic run in fifty ended in another state."}, "notes": ["The moments are spins alone, and a site's is that within a sphere whose radius is about 0.4 of its atom's shortest bond.", "The values with spin–orbit coupling rest on a further run, with no atom moved and the spins started along c. All the others leave it out.", "Moments that are too large can reverse the polarisation's sign, as they do in iron.", "r²SCAN puts the magnetic metals Cr, Fe and Co too low in energy beside many of their compounds, so one that has been made can seem unstable, most of all where that element is among its competing phases.", "In our tests r²SCAN made most magnetic metals' net moments too large, a few by over half. A weak moment can be several times too large, and even a large one may not be real.", "The magnetic orders were compared without spin–orbit coupling, which is strong on Rh, and can change which is lowest."], "caution": "Some of these results are doubtful; see the notes after them.", "structure": {"cell": {"a": 3.884, "c": 7.434}, "sites": [["Fe", "4d", 0, 0.5, 0.25], ["Rh", "2a", 0, 0, 0], ["Au", "2b", 0, 0, 0.5]], "relaxed_in": "r²SCAN", "starting_structure": "a calculated one from the Alexandria database"}, "values": {"magnetic_order": "ferromagnetic", "kind_of_order_is_decided_in_this_method": true, "net_moment_μB_per_formula_unit": 7.17, "magnetisation_T": 1.49, "site_moments_μB": {"Fe": 3.25, "Rh": 0.83, "Au": 0.14}, "spin_polarisation_at_fermi_level_percent": -57, "with_spin_orbit": {"sizes_of_spin_moments_μB": {"Fe": 3.25, "Rh": 0.83}, "net_spin_moment_μB_per_formula_unit": 7.18}, "without_it_on_the_same_k_points": {"sizes_of_spin_moments_μB": {"Fe": 3.25, "Rh": 0.84}, "net_spin_moment_μB_per_formula_unit": 7.18}, "list_of_orders": [{"order": "parallel spins", "energy_meV_per_magnetic_atom": 0}, {"order": "spins opposed in none of the Fe–Fe pairs at 2.75 Å and half at 3.71 Å", "energy_meV_per_magnetic_atom": 54}, {"order": "spins opposed in none of the Fe–Fe pairs at 2.75 Å and all at 3.71 Å", "energy_meV_per_magnetic_atom": 90}, {"order": "spins opposed in half of the Fe–Fe pairs at 2.75 Å and none at 3.71 Å", "energy_meV_per_magnetic_atom": 131}, {"order": "spins opposed in all of the Fe–Fe pairs at 2.75 Å and all at 3.71 Å", "energy_meV_per_magnetic_atom": 149}]}, "ground_state": {"method": "r²SCAN", "program": "dft", "energy_above_hull_meV_per_atom": 94}, "notes_on_the_results": {"notes": ["By their coarse meshes of k-points, the list's energies can be several meV off.", "The polarisation is averaged over about 0.1 eV, and is negative since it favours the minority spin.", "This is the lowest state found from 11 collinear starts. The list's distances and energies, per Fe, are from rougher runs with fewer k-points, on the structure relaxed from parallel spins. With the two compared states relaxed and with the full k-points, the best other state of short period (spins opposed in none of the pairs at 2.75 Å and all at 3.71 Å) lies 87 meV per Fe higher. An order that turns over less often, as with two layers up and two down, or unevenly, as with one spin in four, lies closer to parallel spins, at +54 meV per Fe in the rougher runs, but isn't counted as the best other state. The list leaves out further states, from +185 up."]}}